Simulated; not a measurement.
{"formula": "LiScAs2O7", "space_group": "C2", "property": "band gap", "method": {"name": "HSE06, without phonons or spin–orbit coupling, but for the values that name the coupling", "program": "dft"}, "notes": ["Coordinates of k are in the reciprocal axes of the conventional cell."], "values": {"band_gap_eV": 5.9, "gap_type": "indirect", "valence_top_at": "zone-boundary point k = (0, 0, 0.5)", "conduction_bottom_at": "Γ", "least_direct_gap_eV": 6.0, "least_direct_gap_at": "Γ", "band_gap_with_spin_orbit_eV": 5.9}, "structure": {"cell": {"a": 6.794, "b": 8.557, "c": 4.857, "beta": 103.97}, "sites": [["Li", "2a", 0, 0, 0], ["Sc", "2a", 0, 0.3798, 0], ["As", "4c", 0.2161, 0.7141, 0.409], ["O", "2b", 0, 0.7861, 0.5], ["O", "4c", 0.1116, 0.1957, 0.2814], ["O", "4c", 0.1755, 0.5415, 0.2506], ["O", "4c", 0.2475, 0.857, 0.1872]], "relaxed_in": "r²SCAN", "starting_structure": "a calculated one from the Materials Project"}, "ground_state": {"method": "r²SCAN", "program": "dft", "energy_above_hull_meV_per_atom": 0, "band_gap_eV": 4.65, "magnetic_order": "none"}, "notes_on_the_results": {"notes": ["Spin–orbit coupling doesn't change the gap in r²SCAN on this structure, and so is taken not to change HSE06's."], "on_the_method": {"known_error": "In our tests on crystals other than halides to which it gave 4 to 6 eV, HSE06 missed 14 measured band gaps by 0.4 eV on average, nearly always too narrow, and 28 edges of absorption by as much, either way."}}, "run_times": {"this_property": ["HSE06 single point with band energies (11 atoms, 48 k-points, bands at 4 k-points): 19 s on 16 vCPUs (AMD EPYC).", "r²SCAN+SOC single point with band energies (11 atoms, 75 k-points, with a search for the band edges over many further k-points): 19 s on 16 vCPUs (AMD EPYC).", "Together these used 10 vCPU-minutes.", "Of these, the runs added for a study of the band edges with spin–orbit coupling (methods run: r²SCAN+SOC) used 5.1 vCPU-minutes.", "A calculation may also rest on runs that weren't added for it."]}}